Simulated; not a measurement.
{"formula": "Na3SbO3", "space_group": "I-43m", "property": "point defect", "of": {"defect": "O vacancy"}, "method": {"name": "r²SCAN supercell at one k-point, searched from several starting structures in PBEsol, corrected for its size, and set against HSE06's band edges", "program": "VASP 6.6.1, with our DFT code for the band edges and the permittivity, and pydefect 0.10.1 for the correction", "known_error": "Seven anion vacancies' levels were 0.6 eV from measured ones on average; formation energies were 0.5 eV off for Schottky and Frenkel pairs, nearly all in halides, and a like calculation of neutral oxygen vacancies was 0.8 eV off."}, "notes": ["Charges from +2 to 0 were calculated, in a supercell of 56 atoms whose images lie 9.5 Å apart. There, at one mean-value k-point, away from Γ, VASP relaxed six defect structures with PBEsol, and then, with r²SCAN, the best at each charge that the defect held. A relaxation stops, often at its first step in the second functional, once it is predicted to gain under 4 meV more in the first or 8 meV in the second, and that gain is counted. One that runs out of steps may have up to 50 meV left. The size correction (after Kumagai and Oba) uses a static permittivity of 6.5.", "The remaining notes are on the crystal's structure and ground state.", "The gap in r²SCAN is typically 20 to 30% too narrow, by our tests."], "caution": "Some of these results are doubtful; see the notes after them.", "structure": {"cell": {"a": 9.465}, "sites": [["Na", "24g", 0.1216, 0.1216, 0.3972], ["Sb", "8c", 0.3547, 0.3547, 0.3547], ["O", "24g", 0.1304, 0.1304, 0.6486]], "relaxed_in": "r²SCAN", "starting_structure": "a calculated one from the Materials Project"}, "values": {"host_band_gap_eV": 4.08, "stable_charges": [2, 1, 0], "further_charges_may_be_stable": true, "transition_levels": [{"charges": "+2/+1", "above_valence_band_eV": 0.51, "below_conduction_band_eV": 3.58}, {"charges": "+1/0", "above_valence_band_eV": 1.84, "below_conduction_band_eV": 2.25}], "formation_energy_with_fermi_level_at_valence_band_top_eV": {"+2": -1.07, "+1": -0.56, "0": 1.28}, "formation_energy_with_fermi_level_in_mid_gap_eV": 1.28, "growth_for_these_energies": {"favours_the_defect": "most", "chemical_potentials_from_elements_at_0_K_eV": {"O": -3.2}, "in_equilibrium_with": ["solid Na₃Sb from the Materials Project"]}, "opposite_growth": {"chemical_potentials_from_elements_at_0_K_eV": {"O": -2.73}, "in_equilibrium_with": ["solid Na₃SbO₄ from the Materials Project"], "adds_to_formation_energy_eV": 0.48}, "unpaired_electrons": {"+2": 0, "+1": 1, "0": 0}, "capture_of_a_carrier": {"charge_before": 1, "captures": "electron", "zero_phonon_line_eV": 2.24, "relaxation_energy_eV": 0.54, "mean_phonon_energy_meV": 53, "huang_rhys_factor": 10.2, "classical_barrier_to_nonradiative_capture_eV": 1.36, "emission_peak_if_radiative_eV": 1.71, "emission_width_at_300_K_eV": 0.45}}, "ground_state": {"method": "r²SCAN", "program": "our DFT code", "energy_above_hull_meV_per_atom": 0, "magnetic_order": "none"}, "notes_on_the_results": {"notes": ["Aligned by the mean electrostatic potential, HSE06's valence-band top lies 0.44 eV below r²SCAN's, and its conduction-band bottom 0.24 eV above r²SCAN's, whose gap is 3.40 eV with the supercell's settings. These values leave out spin–orbit coupling, which narrows the ground state's gap by 0.05 eV. Unless it is said below, a deep level stays put while those edges move, so its depth changes by that edge's shift.", "At a charge of +2, its nearest Sb (at first 1.96 Å away) moves about 0.3 Å outwards, and its 3 nearest Na (at first 2.38 Å away) move by 0.1 to 0.4 Å outwards. At a charge of +1, with one unpaired electron and 79% of the atoms' spin on one Sb and two O, its nearest Sb (at first 1.96 Å away) moves about 0.1 Å outwards, and its 3 nearest Na (at first 2.38 Å away) move by 0.1 to 0.4 Å outwards. At a charge of 0, its nearest Sb (at first 1.96 Å away) moves about 0.05 Å outwards, and its 3 nearest Na (at first 2.38 Å away) move about 0.15 Å outwards.", "At a charge of +1 the defect can capture an electron from the conduction-band bottom, which frees 2.24 eV. The atoms then move, by 1.8 amu^½ Å in mass-weighted distance, and give 0.54 eV to phonons, so the emission peaks at 1.71 eV. Of that relaxation, 0.29 eV is the correction for the cell's size, mostly for the ions' polarisation beyond it. The motion and its forces are only those within the cell. By the forces that set off that motion, the phonons' mean energy is 53 meV, and so the Huang–Rhys factor is 10. That makes the band 0.40 eV wide at half its height in the cold, and 0.45 eV at 300 K. The two states' parabolas cross 1.4 eV up, which is the classical barrier to capture without light. Any error in HSE06's gap passes into these energies. Stiff modes rule the phonons' mean energy, so the Huang–Rhys factor is a lower bound. The electron is taken from its band's edge, though by this method it first traps itself in this crystal, by perhaps 0.51 eV, which would lower the zero-phonon line by as much. In our tests in GaN, this method's emission peaks were 0.15 to 0.9 eV too low.", "No run was made at a negative charge, since the search stops where PBEsol shows no level of the defect's own for more electrons, so such a state isn't ruled out.", "O₂ is taken as no richer than at 1000 K and 1 bar, and all else is at 0 K. With the Fermi level less than 0.56 eV above the valence-band top its energy is below zero, so it would form until it had pushed the Fermi level back.", "By this method, the last hole at a charge of +2 is bound hardly more deeply, if at all, than one that traps itself in the perfect crystal, which gains 0.45 eV with its self-interaction avoided. So it may belong or pass to the host, and that charge may not be stable. HSE06 often makes so wide a gap too narrow, by a few tenths of an eV or, in the widest, by over 2 eV, so levels may lie further from one edge or both than is given, and one just inside the true gap may be missed. The edges' error also passes into the formation energies of charged states, and of those with a shallow or localised carrier."]}, "run_times": {"this_property": ["Our DFT code, HSE06 single point with band energies (28 atoms, 3×3×3 k-mesh, bands at 2 k-points): 69 s on 16 vCPUs (AMD EPYC).", "Our DFT code, r²SCAN single point with band energies (28 atoms, 4×4×4 k-mesh, bands at 4 k-points): 17 s on 4 vCPUs (AMD EPYC).", "Our DFT code, r²SCAN DFPT Γ-point phonons, permittivity and Born charges with their ground state (28 atoms, 3×3×3 k-mesh, further k-points of its own for the field's response): 50 s on 16 vCPUs (AMD EPYC).", "pydefect, finite-size charge corrections, 7 runs: 2 to 3 s each on 4 vCPUs, summing to 16 s.", "Its runs, timed or not, include those on the perfect crystal, and any on an element, but not those behind its hull of competing phases."]}}